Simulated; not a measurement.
{"material": "MoSi₂ on In₂AsP(110)", "family": "semiconductors under one contact", "design": {"semiconductor": "In2AsP", "face": "(110)", "contact": "MoSi2"}, "name": "MoSi₂ on In₂AsP(110)", "semiconductor": "In2AsP", "semiconductor_face": "(110)", "contact": "MoSi2", "contact_structure": "MoSi₂ type", "contact_space_group": "I4/mmm", "spin": "none, so any magnetic order is left out", "terminating_element": null, "segregated_element": null, "method": "Periodic cells of alternating semiconductor and contact, each with two interfaces and its own orientation of the contact, which takes the strain. The learned potential PET-MAD chose each cell's endings and arrangement. Our DFT code then relaxed all but the semiconductor's middle in r²SCAN (PAW, 480 eV). A barrier joins r²SCAN's Fermi level to the bulk's HSE06 band edges through the electrostatic potential in that middle, with spin–orbit coupling in the valence edge. It and the interface energy are means of the cell's two interfaces. The interface energy is against the bulk semiconductor and the strained contact, whose strain energy is the learned potential's, at the chemical potentials given, which are in the middle of any range that is left free, and against the pure element for any added atoms. That with no reservoir has each cell at the potentials that favour it least, of those that the two crystals allow with the difference between the two mixed elements held as given. A relaxation has settled once its forces are under 0.12 eV/Å and the next step promises under 0.03 eV, or once they are under 0.35 eV/Å and two steps have gained under 0.03 eV.", "check_against_measurements": {"summary": "The calculated electron barriers were compared with 84 published values, for cleanly laid metals and a few silicides on 16 semiconductors, and their difference between two semiconductors under one contact was 0.42 eV off (root mean square), or 0.38 eV without two partly finished cases. Diamond, SiC, GaN and ZnO were then set aside, as their barriers had been 0.6 to 1.2 eV off in separate checks of changing the contact, and on the other eleven it was 0.30 eV off, against 0.58 eV for predicting none, with barriers that were 0.16 eV too low on average, and nearly 0.4 eV on ZnS, ZnTe and CdTe. The difference between two contacts on one III–V crystal was worse than predicting none, and so was that between two nitrides or other such compounds on Si or Ge. On Ge, counting a later comparison, six of the seven contacts that were calculated under 0.35 eV measure 0.49 to 0.60. The ordered alloys, InAs, GaSb, AlSb, AlP, BP, BAs, BeTe, CdSe, the polar faces of CdS, compound contacts on any of these but Si and Ge, hole barriers, interface energies and the effect of changing the face are unchecked.", "properties": {"electron barrier": {"bar": "missed, with an error in a change of 0.42 eV, against a bar of 0.40 and 1.50 for predicting no change, once two partly finished cases are counted", "least_change_taken_as_resolved": "0.45 eV"}}, "failed": {"a barrier's change between two contacts on one III–V crystal": "an error in a change of 0.22 eV, against a bar of 0.40 and 0.17 for predicting no change", "a barrier's change between two nitrides or other such compounds on Si or Ge": "an error in a change of 0.36 eV, against a bar of 0.40 and 0.26 for predicting no change"}}, "notes": ["arsenic's chemical potential is against its layers as r²SCAN relaxed them, which lie much further apart than in grey arsenic", "every interface is clean and at 0 K; the search lets the outer 3 to 4 Å of each crystal mix, which for a reactive metal can take up most or all of the contact, as that may be only 11 Å thick", "the search is short and can miss the lowest arrangement, and the barriers have no image lowering or band bending", "the k-mesh is shifted to leave out the zone's centre, so states at a band's very edge aren't sampled; a negative barrier means that the Fermi level lies in the band, and its size is rough", "VASP supplied the band edges' small steps from the k-mesh to the true extrema, and the spin–orbit shift", "the two mixed elements' chemical potentials differ as the energies of formation of InAs and InP do, or as nearly as the contact allows", "In₂AsP is an ordered crystal, which stands for the alloy with equal parts"], "caution": "Some of these results are doubtful; see the notes after them.", "electron_barrier_eV": -0.21, "hole_barrier_eV": 0.96, "hse06_band_gap_eV": 0.75, "interface_energy_J_per_m2": 1.86, "interface_energy_with_no_reservoir_J_per_m2": 2.15, "values_are": "means over the cells", "cells_without_a_result": 0, "barrier_standard_error_eV": 0.11, "barrier_standard_error_is": "from these cells' scatter", "chemical_potentials_against_the_elements_eV": {"In": -0.37, "As": -0.39, "P": -0.37, "Mo": -0.71, "Si": -0.35}, "cells": [{"contact_face": "(001)", "contact_strains_percent": [-0.5, -6.3], "area_angstrom2": 76.5, "formula": "As22In42Mo32P22Si56", "electron_barrier_eV": -0.04, "hole_barrier_eV": 0.8, "interface_energy_J_per_m2": 1.87, "rough_electron_barriers_at_the_semiconductors_upper_and_lower_faces_from_the_field_in_its_middle_eV": [-0.11, 0.02], "k_mesh": [4, 2, 1], "largest_force_eV_per_angstrom": 0.097, "relaxation_settled": true, "thickest_mixed_layer_angstrom": 0.0, "contact_atoms": 88, "contact_atoms_over_3.6_angstrom_from_the_semiconductors": 64, "structure_from_the_learned_potential": {"lattice_angstrom": [[0.0, 6.001, 0.0], [-12.744, 0.0, 0.0], [3.697, 1.849, 45.094]], "species": ["Si", "Si", "Si", "Si", "Si", "Si", "Si", "Si", "Mo", "Mo", "Mo", "Mo", "Mo", "Mo", "Mo", "Mo", "Si", "Si", "Si", "Si", "Si", "Si", "Si", "Si", "As", "As", "As", "In", "In", "In", "In", "In", "In", "P", "P", "P", "As", "As", "As", "In", "In", "In", "In", "In", "In", "P", "P", "P", "As", "As", "As", "In", "In", "In", "In", "P", "In", "P", "In", "P", "As", "As", "As", "In", "In", "In", "In", "P", "In", "P", "In", "P", "As", "As", "As", "In", "In", "In", "In", "P", "In", "P", "In", "P", "As", "As", "As", "In", "In", "In", "In", "In", "In", "P", "P", "P", "As", "As", "As", "In", "In", "In", "In", "In", "In", "As", "P", "P", "P", "P", "Mo", "Mo", "Mo", "Mo", "Mo", "Mo", "Mo", "Mo", "Si", "Si", "Si", "Si", "Si", "Si", "Si", "Si", "Si", "Si", "Si", "Si", "Si", "Si", "Si", "Si", "Mo", "Mo", "Mo", "Mo", "Mo", "Mo", "Mo", "Mo", "Si", "Si", "Si", "Si", "Si", "Si", "Si", "Si", "Si", "Si", "Si", "Si", "Si", "Si", "Si", "Si", "Mo", "Mo", "Mo", "Mo", "Mo", "Mo", "Mo", "Mo", "Si", "Si", "Si", "Si", "Si", "Si", "Si", "Si"], "cartesian_positions_angstrom": [[-2.114, 4.97, -18.854], [-2.114, 1.973, -18.851], [-11.67, 4.968, -18.825], [-5.301, 4.969, -18.824], [-8.486, 4.957, -18.805], [-11.659, 1.959, -18.812], [-5.312, 1.959, -18.811], [-8.486, 1.954, -18.786], [-0.52, 3.464, -17.597], [-3.71, 3.464, -17.595], [-3.704, 0.485, -17.583], [-0.524, 0.484, -17.583], [-10.096, 3.469, -17.548], [-6.878, 3.469, -17.546], [-6.888, 0.439, -17.517], [-10.086, 0.438, -17.518], [-2.112, 4.984, -16.306], [-8.486, 1.963, -16.221], [-2.11, 1.952, -16.168], [-11.791, 4.983, -16.145], [-5.179, 4.99, -16.143], [-8.486, 4.933, -16.134], [-5.306, 1.937, -16.129], [-11.66, 1.94, -16.127], [-12.615, 4.601, -13.853], [-4.348, 4.602, -13.852], [-8.483, 4.285, -13.807], [-2.111, 3.024, -13.795], [-6.242, 2.777, -13.736], [-10.723, 2.777, -13.732], [-8.485, 5.962, -11.742], [-4.246, 0.102, -11.689], [-12.725, 0.103, -11.69], [-2.113, 1.556, -11.677], [-6.397, 1.448, -11.594], [-10.571, 1.447, -11.591], [-4.231, 4.504, -9.588], [-0.0, 4.504, -9.59], [-8.487, 4.499, -9.556], [-2.116, 2.956, -9.526], [-6.369, 2.964, -9.517], [-10.608, 2.966, -9.516], [-4.244, 0.04, -7.437], [0.001, 0.04, -7.438], [-8.493, 0.056, -7.428], [-2.12, 1.492, -7.428], [-6.362, 1.493, -7.422], [-10.623, 1.494, -7.422], [-8.496, 4.501, -5.309], [-4.248, 4.501, -5.309], [-12.744, 4.501, -5.309], [-10.62, 2.953, -5.309], [-6.372, 2.953, -5.309], [-2.124, 2.953, -5.309], [-8.496, 0.047, -3.186], [-10.62, 1.5, -3.186], [-4.248, 0.047, -3.186], [-6.372, 1.5, -3.186], [-12.744, 0.047, -3.186], [-2.124, 1.5, -3.186], [-8.496, 4.501, -1.062], [-4.248, 4.501, -1.062], [-12.744, 4.501, -1.062], [-10.62, 2.953, -1.062], [-6.372, 2.953, -1.062], [-2.124, 2.953, -1.062], [-8.496, 0.047, 1.062], [-10.62, 1.5, 1.062], [-4.248, 0.047, 1.062], [-6.372, 1.5, 1.062], [-12.744, 0.047, 1.062], [-2.124, 1.5, 1.062], [-8.496, 4.501, 3.186], [-4.248, 4.501, 3.186], [-12.744, 4.501, 3.186], [-10.62, 2.953, 3.186], [-6.372, 2.953, 3.186], [-2.124, 2.953, 3.186], [-8.496, 0.047, 5.309], [-10.62, 1.5, 5.309], [-4.248, 0.047, 5.309], [-6.372, 1.5, 5.309], [-12.744, 0.047, 5.309], [-2.124, 1.5, 5.309], [-0.003, 4.461, 7.395], [-4.264, 4.489, 7.431], [-8.486, 4.49, 7.431], [-10.619, 2.942, 7.437], [-2.133, 2.941, 7.438], [-6.376, 2.939, 7.445], [-4.294, 0.11, 9.476], [-8.47, 0.111, 9.477], [-0.01, 5.961, 9.515], [-10.646, 1.418, 9.547], [-2.117, 1.418, 9.549], [-6.381, 1.592, 9.676], [-0.006, 4.234, 11.498], [-4.156, 4.543, 11.564], [-8.603, 4.543, 11.564], [-10.529, 2.769, 11.717], [-2.231, 2.769, 11.721], [-6.38, 3.101, 11.858], [-0.01, 5.342, 13.841], [-9.558, 5.365, 13.861], [-3.208, 5.363, 13.865], [-6.381, 5.336, 14.269], [-3.139, 2.318, 14.407], [-9.626, 2.319, 14.406], [-6.382, 2.329, 14.425], [-0.012, 2.332, 14.488], [-7.943, 0.864, 15.753], [-4.819, 0.866, 15.754], [-11.155, 0.856, 15.772], [-1.609, 0.856, 15.773], [-7.941, 3.772, 15.779], [-4.822, 3.772, 15.782], [-11.148, 3.755, 15.805], [-1.614, 3.755, 15.806], [-3.204, 5.317, 16.992], [-0.008, 5.308, 16.992], [-9.556, 5.317, 16.991], [-6.38, 5.321, 17.038], [-0.009, 2.306, 17.068], [-9.578, 2.309, 17.068], [-3.184, 2.31, 17.07], [-6.381, 2.317, 17.077], [-11.161, 3.825, 18.36], [-1.602, 3.825, 18.36], [-11.162, 0.798, 18.359], [-1.601, 0.798, 18.36], [-7.979, 3.825, 18.36], [-4.784, 3.824, 18.361], [-7.978, 0.806, 18.361], [-4.783, 0.807, 18.363], [-3.199, 5.315, 19.684], [-0.012, 5.314, 19.686], [-9.566, 5.315, 19.682], [-6.381, 5.316, 19.689], [-3.198, 2.313, 19.69], [-0.012, 2.311, 19.694], [-9.566, 2.313, 19.686], [-6.381, 2.315, 19.683], [-1.605, 0.814, 20.983], [-11.16, 0.814, 20.98], [-7.972, 0.815, 20.983], [-4.789, 0.814, 20.986], [-1.605, 3.812, 20.983], [-11.16, 3.812, 20.981], [-7.972, 3.813, 20.984], [-4.789, 3.812, 20.986], [-3.2, 5.314, 22.327], [-0.014, 5.315, 22.318], [-9.565, 5.315, 22.318], [-6.378, 5.314, 22.327], [-3.199, 2.312, 22.328], [-0.014, 2.313, 22.32], [-9.565, 2.314, 22.319], [-6.378, 2.312, 22.328], [-4.79, 3.811, 23.632], [-1.612, 3.813, 23.618], [-11.162, 3.816, 23.607], [-7.969, 3.813, 23.616], [-4.79, 0.811, 23.634], [-1.61, 0.813, 23.623], [-11.162, 0.815, 23.612], [-7.971, 0.814, 23.621], [-3.199, 5.308, 24.952], [-0.019, 5.313, 24.927], [-9.561, 5.313, 24.927], [-6.38, 5.308, 24.951], [-3.2, 2.312, 24.954], [-0.016, 2.319, 24.928], [-9.563, 2.319, 24.927], [-6.38, 2.312, 24.953]]}, "structure_relaxed_in_r2scan": {"lattice_angstrom": [[0.0, 6.001, 0.0], [-12.744, 0.0, 0.0], [3.693, 1.852, 45.129]], "species": ["Si", "Si", "Si", "Si", "Si", "Si", "Si", "Si", "Mo", "Mo", "Mo", "Mo", "Mo", "Mo", "Mo", "Mo", "Si", "Si", "Si", "Si", "Si", "Si", "Si", "Si", "As", "As", "As", "In", "In", "In", "In", "In", "In", "P", "P", "P", "As", "As", "As", "In", "In", "In", "In", "In", "In", "P", "P", "P", "As", "As", "As", "In", "In", "In", "In", "P", "In", "P", "In", "P", "As", "As", "As", "In", "In", "In", "In", "P", "In", "P", "In", "P", "As", "As", "As", "In", "In", "In", "In", "P", "In", "P", "In", "P", "As", "As", "As", "In", "In", "In", "In", "In", "In", "P", "P", "P", "As", "As", "As", "In", "In", "In", "In", "In", "In", "As", "P", "P", "P", "P", "Mo", "Mo", "Mo", "Mo", "Mo", "Mo", "Mo", "Mo", "Si", "Si", "Si", "Si", "Si", "Si", "Si", "Si", "Si", "Si", "Si", "Si", "Si", "Si", "Si", "Si", "Mo", "Mo", "Mo", "Mo", "Mo", "Mo", "Mo", "Mo", "Si", "Si", "Si", "Si", "Si", "Si", "Si", "Si", "Si", "Si", "Si", "Si", "Si", "Si", "Si", "Si", "Mo", "Mo", "Mo", "Mo", "Mo", "Mo", "Mo", "Mo", "Si", "Si", "Si", "Si", "Si", "Si", "Si", "Si"], "cartesian_positions_angstrom": [[-2.113, 4.986, -18.848], [-2.113, 1.986, -18.847], [-11.675, 4.963, -18.832], [-5.296, 4.962, -18.83], [-8.485, 4.96, -18.82], [-11.659, 1.982, -18.815], [-5.31, 1.982, -18.814], [-8.486, 1.959, -18.786], [-0.526, 3.474, -17.566], [-3.699, 3.475, -17.562], [-3.715, 0.509, -17.582], [-0.511, 0.51, -17.583], [-10.093, 3.482, -17.53], [-6.878, 3.482, -17.526], [-6.867, 0.427, -17.525], [-10.104, 0.427, -17.522], [-2.11, 5.068, -16.326], [-8.487, 1.906, -16.264], [-2.112, 1.898, -16.179], [-11.824, 5.013, -16.173], [-5.15, 5.015, -16.172], [-8.486, 4.97, -16.168], [-5.346, 1.921, -16.143], [-11.624, 1.924, -16.143], [-12.695, 4.624, -13.89], [-4.284, 4.622, -13.888], [-8.488, 4.27, -13.855], [-2.117, 2.908, -13.789], [-6.188, 2.753, -13.766], [-10.79, 2.754, -13.765], [-8.49, 5.968, -11.801], [-4.256, 0.088, -11.69], [-12.724, 0.088, -11.69], [-2.118, 1.528, -11.624], [-6.402, 1.454, -11.606], [-10.578, 1.454, -11.606], [-4.242, 4.496, -9.586], [0.002, 4.496, -9.586], [-8.492, 4.514, -9.59], [-2.12, 2.957, -9.505], [-6.382, 2.965, -9.526], [-10.601, 2.964, -9.526], [-4.25, 0.035, -7.447], [0.008, 0.034, -7.447], [-8.493, 0.044, -7.447], [-2.121, 1.483, -7.413], [-6.368, 1.495, -7.422], [-10.619, 1.495, -7.422], [-8.496, 4.501, -5.309], [-4.248, 4.501, -5.309], [-12.744, 4.501, -5.309], [-10.62, 2.953, -5.309], [-6.372, 2.953, -5.309], [-2.124, 2.953, -5.309], [-8.496, 0.047, -3.186], [-10.62, 1.5, -3.186], [-4.248, 0.047, -3.186], [-6.372, 1.5, -3.186], [-12.744, 0.047, -3.186], [-2.124, 1.5, -3.186], [-8.496, 4.501, -1.062], [-4.248, 4.501, -1.062], [-12.744, 4.501, -1.062], [-10.62, 2.953, -1.062], [-6.372, 2.953, -1.062], [-2.124, 2.953, -1.062], [-8.496, 0.047, 1.062], [-10.62, 1.5, 1.062], [-4.248, 0.047, 1.062], [-6.372, 1.5, 1.062], [-12.744, 0.047, 1.062], [-2.124, 1.5, 1.062], [-8.496, 4.501, 3.186], [-4.248, 4.501, 3.186], [-12.744, 4.501, 3.186], [-10.62, 2.953, 3.186], [-6.372, 2.953, 3.186], [-2.124, 2.953, 3.186], [-8.496, 0.047, 5.309], [-10.62, 1.5, 5.309], [-4.248, 0.047, 5.309], [-6.372, 1.5, 5.309], [-12.744, 0.047, 5.309], [-2.124, 1.5, 5.309], [-0.003, 4.47, 7.395], [-4.264, 4.49, 7.428], [-8.486, 4.491, 7.428], [-10.62, 2.945, 7.448], [-2.13, 2.945, 7.449], [-6.375, 2.935, 7.459], [-4.278, 0.09, 9.505], [-8.478, 0.09, 9.505], [-0.006, 5.949, 9.546], [-10.645, 1.417, 9.536], [-2.11, 1.417, 9.537], [-6.378, 1.572, 9.666], [-0.008, 4.214, 11.508], [-4.152, 4.503, 11.571], [-8.608, 4.505, 11.572], [-10.542, 2.721, 11.742], [-2.217, 2.719, 11.744], [-6.381, 3.065, 11.855], [-0.014, 5.386, 13.82], [-9.572, 5.412, 13.842], [-3.196, 5.411, 13.841], [-6.383, 5.359, 14.196], [-3.109, 2.298, 14.33], [-9.659, 2.299, 14.331], [-6.384, 2.338, 14.392], [-0.014, 2.276, 14.416], [-7.963, 0.893, 15.696], [-4.803, 0.893, 15.695], [-11.172, 0.859, 15.755], [-1.6, 0.859, 15.756], [-7.958, 3.783, 15.755], [-4.813, 3.784, 15.756], [-11.153, 3.777, 15.781], [-1.615, 3.777, 15.783], [-3.2, 5.32, 16.991], [-0.013, 5.309, 17.002], [-9.57, 5.32, 16.991], [-6.384, 5.324, 16.994], [-0.014, 2.323, 17.053], [-9.585, 2.32, 17.05], [-3.184, 2.321, 17.051], [-6.384, 2.329, 17.057], [-11.163, 3.832, 18.365], [-1.608, 3.832, 18.366], [-11.166, 0.817, 18.368], [-1.605, 0.816, 18.369], [-7.977, 3.835, 18.359], [-4.792, 3.835, 18.36], [-7.978, 0.819, 18.36], [-4.791, 0.819, 18.36], [-3.203, 5.328, 19.676], [-0.014, 5.327, 19.681], [-9.567, 5.329, 19.673], [-6.383, 5.332, 19.689], [-3.205, 2.323, 19.687], [-0.014, 2.324, 19.691], [-9.565, 2.324, 19.684], [-6.383, 2.323, 19.667], [-1.609, 0.823, 20.988], [-11.163, 0.824, 20.987], [-7.974, 0.825, 20.986], [-4.794, 0.825, 20.989], [-1.61, 3.826, 20.987], [-11.163, 3.827, 20.984], [-7.972, 3.826, 20.984], [-4.794, 3.824, 20.988], [-3.205, 5.326, 22.344], [-0.016, 5.325, 22.338], [-9.567, 5.325, 22.336], [-6.38, 5.326, 22.342], [-3.203, 2.323, 22.346], [-0.016, 2.327, 22.34], [-9.568, 2.327, 22.338], [-6.381, 2.324, 22.346], [-4.792, 3.822, 23.654], [-1.614, 3.826, 23.648], [-11.164, 3.829, 23.643], [-7.97, 3.826, 23.646], [-4.793, 0.823, 23.662], [-1.609, 0.824, 23.65], [-11.163, 0.827, 23.636], [-7.975, 0.825, 23.647], [-3.203, 5.32, 24.973], [-0.018, 5.326, 24.954], [-9.565, 5.326, 24.953], [-6.382, 5.32, 24.972], [-3.199, 2.322, 24.972], [-0.019, 2.332, 24.949], [-9.564, 2.332, 24.947], [-6.385, 2.322, 24.971]]}}, {"contact_face": "(101)", "contact_strains_percent": [0.6, -6.3], "area_angstrom2": 51.0, "formula": "As11In22Mo20P14Si34", "electron_barrier_eV": 0.02, "hole_barrier_eV": 0.73, "interface_energy_J_per_m2": 1.73, "k_mesh": [4, 4, 1], "largest_force_eV_per_angstrom": 0.079, "relaxation_settled": true, "thickest_mixed_layer_angstrom": 0.1, "contact_atoms": 54, "contact_atoms_over_3.6_angstrom_from_the_semiconductors": 35, "structure_from_the_learned_potential": {"lattice_angstrom": [[0.0, 6.001, 0.0], [-8.496, 0.0, 0.0], [2.799, 2.996, 38.045]], "species": ["Si", "Si", "Si", "Si", "Si", "Si", "Si", "Si", "Mo", "Mo", "Mo", "Mo", "P", "Si", "Si", "P", "In", "P", "In", "As", "As", "In", "In", "In", "In", "P", "P", "As", "As", "In", "In", "In", "P", "In", "P", "As", "As", "In", "In", "In", "P", "In", "P", "As", "As", "In", "In", "In", "P", "In", "P", "In", "As", "As", "In", "In", "P", "P", "P", "In", "As", "Mo", "Mo", "Mo", "Mo", "Si", "Si", "Si", "Si", "Si", "Si", "Si", "Si", "Mo", "Mo", "Mo", "Mo", "Si", "Si", "Si", "Si", "Si", "Si", "Si", "Si", "Mo", "Mo", "Mo", "Mo", "Si", "Si", "Si", "Si", "Si", "Si", "Si", "Si", "Mo", "Mo", "Mo", "Mo"], "cartesian_positions_angstrom": [[-6.12, 1.936, -16.347], [-1.832, 3.397, -16.321], [-1.834, 0.493, -16.314], [-6.11, 4.943, -16.291], [-3.678, 4.941, -15.394], [-3.68, 1.957, -15.261], [-7.938, 3.496, -15.237], [-7.936, 0.397, -15.213], [-1.366, 4.941, -14.445], [-5.504, 3.43, -14.387], [-5.498, 0.463, -14.363], [-1.25, 1.955, -14.288], [-7.248, 1.965, -13.412], [-3.065, 0.378, -13.366], [-3.112, 3.515, -13.312], [-6.168, 4.875, -12.65], [-0.186, 4.93, -12.018], [-2.337, 1.956, -11.884], [-5.194, 1.159, -11.505], [-4.234, 4.744, -9.771], [-8.43, 4.383, -9.496], [-6.161, 2.965, -9.486], [-2.214, 3.091, -9.396], [-4.258, 5.986, -7.464], [0.013, 0.079, -7.44], [-2.153, 1.467, -7.429], [-6.342, 1.486, -7.397], [-4.248, 4.501, -5.309], [-8.496, 4.501, -5.309], [-6.372, 2.953, -5.309], [-2.124, 2.953, -5.309], [-4.248, 0.047, -3.186], [-6.372, 1.5, -3.186], [-8.496, 0.047, -3.186], [-2.124, 1.5, -3.186], [-4.248, 4.501, -1.062], [-8.496, 4.501, -1.062], [-6.372, 2.953, -1.062], [-2.124, 2.953, -1.062], [-4.248, 0.047, 1.062], [-6.372, 1.5, 1.062], [-8.496, 0.047, 1.062], [-2.124, 1.5, 1.062], [-4.248, 4.501, 3.186], [-8.496, 4.501, 3.186], [-6.372, 2.953, 3.186], [-2.124, 2.953, 3.186], [-4.248, 0.047, 5.309], [-6.372, 1.5, 5.309], [-8.496, 0.047, 5.309], [-2.124, 1.5, 5.309], [-2.227, 3.074, 7.356], [-8.401, 4.396, 7.419], [-4.333, 4.597, 7.426], [-6.272, 2.831, 7.463], [-7.883, 5.944, 9.544], [-3.181, 2.1, 9.635], [-1.984, 0.333, 9.842], [-5.481, 1.97, 9.905], [-4.501, 4.974, 10.047], [-0.242, 3.403, 10.65], [-6.227, 0.452, 11.718], [-6.306, 3.431, 11.718], [-1.988, 1.96, 11.773], [-1.983, 4.955, 11.804], [-3.822, 3.441, 12.586], [-8.077, 1.882, 12.614], [-8.084, 4.994, 12.616], [-3.873, 0.461, 12.663], [-5.652, 1.977, 13.635], [-5.645, 4.918, 13.64], [-1.398, 0.437, 13.68], [-1.38, 3.436, 13.732], [-7.476, 3.44, 14.696], [-3.228, 4.94, 14.698], [-3.218, 1.942, 14.704], [-7.456, 0.44, 14.711], [-0.787, 1.931, 15.697], [-5.043, 3.44, 15.677], [-0.787, 4.95, 15.697], [-5.046, 0.443, 15.669], [-6.89, 1.943, 16.686], [-2.648, 3.441, 16.686], [-6.89, 4.94, 16.686], [-2.653, 0.443, 16.683], [-4.474, 1.941, 17.698], [-0.225, 3.44, 17.704], [-4.474, 4.94, 17.705], [-0.224, 0.44, 17.706], [-2.046, 1.94, 18.711], [-6.293, 3.439, 18.715], [-2.052, 4.941, 18.701], [-6.294, 0.441, 18.716], [-8.148, 1.942, 19.722], [-3.904, 3.429, 19.711], [-8.148, 4.94, 19.708], [-3.904, 0.451, 19.713], [-5.736, 1.941, 20.696], [-1.48, 3.445, 20.695], [-5.711, 4.939, 20.719], [-1.479, 0.434, 20.691]]}, "structure_relaxed_in_r2scan": {"lattice_angstrom": [[0.0, 6.001, 0.0], [-8.496, 0.0, 0.0], [2.812, 3.004, 38.117]], "species": ["Si", "Si", "Si", "Si", "Si", "Si", "Si", "Si", "Mo", "Mo", "Mo", "Mo", "P", "Si", "Si", "P", "In", "P", "In", "As", "As", "In", "In", "In", "In", "P", "P", "As", "As", "In", "In", "In", "P", "In", "P", "As", "As", "In", "In", "In", "P", "In", "P", "As", "As", "In", "In", "In", "P", "In", "P", "In", "As", "As", "In", "In", "P", "P", "P", "In", "As", "Mo", "Mo", "Mo", "Mo", "Si", "Si", "Si", "Si", "Si", "Si", "Si", "Si", "Mo", "Mo", "Mo", "Mo", "Si", "Si", "Si", "Si", "Si", "Si", "Si", "Si", "Mo", "Mo", "Mo", "Mo", "Si", "Si", "Si", "Si", "Si", "Si", "Si", "Si", "Mo", "Mo", "Mo", "Mo"], "cartesian_positions_angstrom": [[-6.092, 1.925, -16.358], [-1.812, 3.401, -16.341], [-1.811, 0.471, -16.344], [-6.078, 4.928, -16.311], [-3.664, 4.935, -15.389], [-3.636, 1.943, -15.27], [-7.928, 3.458, -15.249], [-7.92, 0.428, -15.262], [-1.327, 4.939, -14.433], [-5.479, 3.41, -14.378], [-5.471, 0.464, -14.386], [-1.231, 1.93, -14.247], [-7.208, 1.973, -13.376], [-3.046, 0.351, -13.371], [-3.072, 3.514, -13.322], [-6.387, 4.9, -12.837], [-0.324, 5.062, -11.925], [-2.334, 1.965, -11.858], [-5.034, 0.917, -11.436], [-4.257, 4.72, -9.745], [-8.4, 4.356, -9.476], [-6.143, 2.865, -9.62], [-2.201, 3.093, -9.399], [-4.291, 5.996, -7.46], [0.021, 0.081, -7.441], [-2.162, 1.466, -7.425], [-6.353, 1.518, -7.412], [-4.248, 4.501, -5.309], [-8.496, 4.501, -5.309], [-6.372, 2.953, -5.309], [-2.124, 2.953, -5.309], [-4.248, 0.047, -3.186], [-6.372, 1.5, -3.186], [-8.496, 0.047, -3.186], [-2.124, 1.5, -3.186], [-4.248, 4.501, -1.062], [-8.496, 4.501, -1.062], [-6.372, 2.953, -1.062], [-2.124, 2.953, -1.062], [-4.248, 0.047, 1.062], [-6.372, 1.5, 1.062], [-8.496, 0.047, 1.062], [-2.124, 1.5, 1.062], [-4.248, 4.501, 3.186], [-8.496, 4.501, 3.186], [-6.372, 2.953, 3.186], [-2.124, 2.953, 3.186], [-4.248, 0.047, 5.309], [-6.372, 1.5, 5.309], [-8.496, 0.047, 5.309], [-2.124, 1.5, 5.309], [-2.248, 3.093, 7.356], [-8.436, 4.415, 7.443], [-4.396, 4.566, 7.378], [-6.328, 2.805, 7.485], [-7.974, 6.044, 9.582], [-3.201, 2.177, 9.659], [-2.108, 0.288, 9.725], [-5.472, 2.011, 9.909], [-4.55, 5.064, 9.973], [-0.224, 3.396, 10.629], [-6.194, 0.478, 11.742], [-6.262, 3.486, 11.723], [-1.944, 1.904, 11.745], [-1.937, 4.98, 11.775], [-3.761, 3.434, 12.626], [-8.045, 1.896, 12.684], [-8.054, 4.992, 12.702], [-3.84, 0.473, 12.723], [-5.616, 1.967, 13.705], [-5.606, 4.932, 13.691], [-1.371, 0.426, 13.722], [-1.364, 3.424, 13.742], [-7.436, 3.438, 14.725], [-3.194, 4.941, 14.732], [-3.188, 1.941, 14.733], [-7.425, 0.441, 14.75], [-0.75, 1.934, 15.734], [-5.006, 3.443, 15.726], [-0.753, 4.941, 15.736], [-5.011, 0.437, 15.731], [-6.861, 1.94, 16.744], [-2.618, 3.442, 16.738], [-6.862, 4.934, 16.74], [-2.619, 0.438, 16.728], [-4.435, 1.94, 17.751], [-0.185, 3.438, 17.757], [-4.436, 4.939, 17.762], [-0.186, 0.435, 17.757], [-2.005, 1.937, 18.759], [-6.255, 3.439, 18.768], [-2.014, 4.938, 18.755], [-6.254, 0.441, 18.767], [-8.118, 1.937, 19.764], [-3.868, 3.43, 19.758], [-8.121, 4.939, 19.755], [-3.868, 0.446, 19.758], [-5.693, 1.939, 20.776], [-1.439, 3.442, 20.775], [-5.674, 4.939, 20.794], [-1.437, 0.426, 20.774]]}}, {"contact_face": "(101)", "contact_strains_percent": [0.2, -6.0], "area_angstrom2": 102.0, "formula": "As24In52Mo40P30Si78", "electron_barrier_eV": -0.39, "hole_barrier_eV": 1.14, "interface_energy_J_per_m2": 1.88, "rough_electron_barriers_at_the_semiconductors_upper_and_lower_faces_from_the_field_in_its_middle_eV": [-0.45, -0.33], "k_mesh": [4, 2, 1], "largest_force_eV_per_angstrom": 0.058, "relaxation_settled": true, "thickest_mixed_layer_angstrom": 0.3, "contact_atoms": 118, "contact_atoms_over_3.6_angstrom_from_the_semiconductors": 83, "structure_from_the_learned_potential": {"lattice_angstrom": [[8.496, 0.0, 0.0], [0.0, 12.002, 0.0], [-3.457, 4.106, 42.75]], "species": ["Si", "Si", "Si", "Si", "Si", "Si", "Si", "Si", "Si", "Si", "Si", "Si", "Si", "Si", "Si", "Si", "Mo", "Mo", "Mo", "Mo", "Mo", "Mo", "Mo", "Mo", "Si", "Si", "Si", "Si", "Si", "Si", "Si", "In", "P", "P", "P", "P", "P", "In", "In", "In", "As", "In", "In", "In", "As", "In", "As", "As", "P", "In", "P", "P", "P", "In", "In", "In", "As", "As", "As", "As", "In", "In", "In", "In", "In", "P", "In", "P", "In", "P", "In", "P", "As", "As", "As", "As", "In", "In", "In", "In", "In", "P", "In", "P", "In", "P", "In", "P", "As", "As", "As", "As", "In", "In", "In", "In", "In", "P", "In", "P", "In", "P", "In", "P", "In", "In", "As", "As", "In", "In", "As", "As", "In", "In", "P", "P", "In", "P", "In", "P", "In", "As", "As", "In", "In", "In", "As", "As", "In", "In", "P", "In", "P", "In", "P", "P", "Si", "Si", "Si", "Si", "Si", "Si", "Si", "P", "Mo", "Mo", "Mo", "Mo", "Mo", "Mo", "Mo", "Mo", "Si", "Si", "Si", "Si", "Si", "Si", "Si", "Si", "Si", "Si", "Si", "Si", "Si", "Si", "Si", "Si", "Mo", "Mo", "Mo", "Mo", "Mo", "Mo", "Mo", "Mo", "Si", "Si", "Si", "Si", "Si", "Si", "Si", "Si", "Si", "Si", "Si", "Si", "Si", "Si", "Si", "Si", "Mo", "Mo", "Mo", "Mo", "Mo", "Mo", "Mo", "Mo", "Si", "Si", "Si", "Si", "Si", "Si", "Si", "Si", "Si", "Si", "Si", "Si", "Si", "Si", "Si", "Si", "Mo", "Mo", "Mo", "Mo", "Mo", "Mo", "Mo", "Mo"], "cartesian_positions_angstrom": [[1.194, 3.917, -16.343], [2.247, 6.926, -16.349], [0.12, 0.914, -16.328], [3.305, 9.901, -16.331], [4.374, 0.92, -16.317], [6.511, 6.929, -16.323], [7.548, 9.901, -16.314], [5.429, 3.918, -16.286], [4.391, 6.068, -15.418], [2.248, 0.072, -15.367], [7.542, 3.067, -15.353], [1.179, 9.064, -15.349], [6.483, 0.088, -15.334], [3.328, 3.091, -15.334], [0.12, 6.052, -15.342], [5.427, 9.052, -15.326], [2.272, 5.228, -14.47], [3.302, 8.184, -14.422], [0.106, 11.198, -14.408], [4.35, 11.189, -14.407], [1.174, 2.216, -14.388], [7.566, 8.184, -14.385], [6.502, 5.228, -14.366], [5.423, 2.197, -14.343], [0.191, 4.277, -13.472], [7.618, 1.31, -13.456], [3.354, 1.301, -13.437], [5.376, 7.288, -13.42], [2.27, 10.3, -13.409], [6.537, 10.261, -13.398], [1.164, 7.315, -13.263], [4.473, 4.368, -12.583], [1.611, 5.414, -12.114], [2.519, 8.564, -12.027], [6.668, 8.333, -11.939], [1.802, 1.736, -11.91], [6.154, 1.712, -11.835], [4.745, 11.534, -11.684], [0.418, 11.551, -11.673], [7.317, 5.744, -11.598], [4.223, 4.531, -9.804], [2.015, 3.143, -9.725], [2.296, 8.923, -9.472], [6.21, 2.887, -9.458], [8.248, 4.484, -9.437], [6.501, 9.045, -9.414], [0.173, 10.473, -9.364], [4.352, 10.522, -9.362], [2.116, 1.632, -7.534], [4.269, 5.96, -7.518], [2.156, 7.419, -7.443], [6.361, 7.466, -7.434], [6.362, 1.442, -7.389], [8.477, 6.055, -7.385], [0.065, 0.141, -7.345], [4.186, 0.148, -7.327], [0.0, 10.502, -5.309], [0.0, 4.501, -5.309], [4.248, 10.502, -5.309], [4.248, 4.501, -5.309], [6.372, 8.954, -5.309], [6.372, 2.953, -5.309], [2.124, 8.954, -5.309], [2.124, 2.953, -5.309], [0.0, 0.047, -3.186], [6.372, 7.501, -3.186], [0.0, 6.048, -3.186], [6.372, 1.5, -3.186], [4.248, 0.047, -3.186], [2.124, 7.501, -3.186], [4.248, 6.048, -3.186], [2.124, 1.5, -3.186], [0.0, 10.502, -1.062], [0.0, 4.501, -1.062], [4.248, 10.502, -1.062], [4.248, 4.501, -1.062], [6.372, 8.954, -1.062], [6.372, 2.953, -1.062], [2.124, 8.954, -1.062], [2.124, 2.953, -1.062], [0.0, 0.047, 1.062], [6.372, 7.501, 1.062], [0.0, 6.048, 1.062], [6.372, 1.5, 1.062], [4.248, 0.047, 1.062], [2.124, 7.501, 1.062], [4.248, 6.048, 1.062], [2.124, 1.5, 1.062], [0.0, 10.502, 3.186], [0.0, 4.501, 3.186], [4.248, 10.502, 3.186], [4.248, 4.501, 3.186], [6.372, 8.954, 3.186], [6.372, 2.953, 3.186], [2.124, 8.954, 3.186], [2.124, 2.953, 3.186], [0.0, 0.047, 5.309], [6.372, 7.501, 5.309], [0.0, 6.048, 5.309], [6.372, 1.5, 5.309], [4.248, 0.047, 5.309], [2.124, 7.501, 5.309], [4.248, 6.048, 5.309], [2.124, 1.5, 5.309], [2.124, 3.008, 7.367], [6.372, 3.0, 7.378], [8.485, 10.457, 7.413], [4.235, 10.457, 7.413], [6.361, 8.909, 7.448], [2.113, 8.905, 7.45], [4.253, 4.535, 7.476], [8.495, 4.534, 7.477], [8.487, 0.07, 9.451], [4.235, 0.064, 9.455], [2.109, 1.5, 9.454], [6.355, 1.494, 9.478], [8.471, 6.034, 9.639], [2.116, 7.469, 9.624], [4.241, 6.033, 9.639], [6.364, 7.49, 9.629], [1.931, 2.901, 11.559], [0.151, 10.544, 11.568], [4.387, 10.54, 11.574], [6.178, 2.847, 11.621], [2.284, 9.016, 11.659], [6.534, 9.036, 11.673], [4.089, 4.571, 11.855], [8.317, 4.573, 11.858], [1.813, 5.342, 13.676], [6.061, 5.353, 13.68], [1.979, 1.496, 13.729], [3.984, 11.799, 13.818], [6.22, 1.388, 13.82], [8.36, 11.798, 13.827], [2.305, 7.831, 13.951], [6.555, 7.843, 13.955], [3.082, 2.598, 15.408], [5.089, 8.55, 15.429], [0.838, 8.523, 15.431], [7.328, 2.587, 15.43], [6.25, 11.421, 15.608], [8.359, 5.487, 15.613], [4.11, 5.487, 15.614], [2.0, 11.394, 15.683], [0.993, 1.574, 16.364], [5.215, 1.61, 16.374], [3.072, 7.608, 16.433], [7.319, 7.608, 16.435], [8.426, 10.62, 16.45], [4.129, 10.618, 16.451], [6.268, 4.6, 16.463], [2.017, 4.598, 16.465], [7.354, 0.78, 17.37], [3.107, 0.782, 17.389], [5.202, 6.768, 17.404], [0.956, 6.769, 17.406], [6.255, 9.701, 17.417], [4.149, 3.73, 17.43], [8.398, 3.734, 17.433], [2.009, 9.691, 17.44], [5.214, 11.903, 18.357], [6.261, 2.87, 18.362], [2.014, 2.872, 18.364], [3.077, 5.882, 18.388], [7.325, 5.884, 18.387], [8.378, 8.887, 18.392], [0.964, 11.905, 18.39], [4.134, 8.887, 18.394], [3.079, 11.028, 19.41], [7.325, 11.028, 19.404], [4.137, 2.025, 19.412], [8.385, 2.023, 19.404], [5.196, 5.021, 19.42], [0.947, 5.02, 19.421], [6.257, 8.024, 19.408], [2.01, 8.018, 19.414], [5.198, 10.168, 20.401], [0.951, 10.166, 20.404], [6.258, 1.161, 20.402], [2.012, 1.164, 20.406], [7.317, 4.158, 20.407], [3.069, 4.158, 20.406], [8.38, 7.155, 20.41], [4.133, 7.154, 20.41], [7.314, 9.32, 21.389], [3.068, 9.321, 21.392], [8.376, 0.317, 21.393], [4.129, 0.318, 21.392], [0.941, 3.318, 21.396], [5.189, 3.317, 21.395], [2.002, 6.314, 21.403], [6.249, 6.313, 21.401], [1.998, 11.456, 22.392], [6.245, 11.454, 22.391], [3.058, 2.453, 22.395], [7.306, 2.452, 22.394], [4.116, 5.451, 22.406], [8.364, 5.451, 22.405], [5.182, 8.452, 22.392], [0.935, 8.452, 22.391], [4.116, 10.594, 23.406], [8.365, 10.592, 23.401], [5.176, 1.588, 23.409], [0.931, 1.595, 23.407], [6.236, 4.589, 23.413], [1.987, 4.588, 23.416], [7.301, 7.592, 23.403], [3.052, 7.593, 23.41], [6.234, 9.748, 24.392], [1.989, 9.747, 24.396], [7.296, 0.748, 24.394], [3.05, 0.75, 24.398], [8.354, 3.746, 24.407], [4.104, 3.745, 24.405], [0.922, 6.753, 24.405], [5.169, 6.748, 24.398], [0.925, 11.883, 25.364], [5.167, 11.879, 25.37], [1.976, 2.882, 25.386], [6.222, 2.879, 25.383], [3.038, 5.886, 25.395], [7.287, 5.882, 25.392], [4.104, 8.88, 25.384], [8.358, 8.879, 25.36]]}, "structure_relaxed_in_r2scan": {"lattice_angstrom": [[8.496, 0.0, 0.0], [0.0, 12.002, 0.0], [-3.397, 4.078, 42.777]], "species": ["Si", "Si", "Si", "Si", "Si", "Si", "Si", "Si", "Si", "Si", "Si", "Si", "Si", "Si", "Si", "Si", "Mo", "Mo", "Mo", "Mo", "Mo", "Mo", "Mo", "Mo", "Si", "Si", "Si", "Si", "Si", "Si", "Si", "In", "P", "P", "P", "P", "P", "In", "In", "In", "As", "In", "In", "In", "As", "In", "As", "As", "P", "In", "P", "P", "P", "In", "In", "In", "As", "As", "As", "As", "In", "In", "In", "In", "In", "P", "In", "P", "In", "P", "In", "P", "As", "As", "As", "As", "In", "In", "In", "In", "In", "P", "In", "P", "In", "P", "In", "P", "As", "As", "As", "As", "In", "In", "In", "In", "In", "P", "In", "P", "In", "P", "In", "P", "In", "In", "As", "As", "In", "In", "As", "As", "In", "In", "P", "P", "In", "P", "In", "P", "In", "As", "As", "In", "In", "In", "As", "As", "In", "In", "P", "In", "P", "In", "P", "P", "Si", "Si", "Si", "Si", "Si", "Si", "Si", "P", "Mo", "Mo", "Mo", "Mo", "Mo", "Mo", "Mo", "Mo", "Si", "Si", "Si", "Si", "Si", "Si", "Si", "Si", "Si", "Si", "Si", "Si", "Si", "Si", "Si", "Si", "Mo", "Mo", "Mo", "Mo", "Mo", "Mo", "Mo", "Mo", "Si", "Si", "Si", "Si", "Si", "Si", "Si", "Si", "Si", "Si", "Si", "Si", "Si", "Si", "Si", "Si", "Mo", "Mo", "Mo", "Mo", "Mo", "Mo", "Mo", "Mo", "Si", "Si", "Si", "Si", "Si", "Si", "Si", "Si", "Si", "Si", "Si", "Si", "Si", "Si", "Si", "Si", "Mo", "Mo", "Mo", "Mo", "Mo", "Mo", "Mo", "Mo"], "cartesian_positions_angstrom": [[1.177, 3.904, -16.336], [2.231, 6.914, -16.351], [0.099, 0.895, -16.326], [3.287, 9.896, -16.339], [4.353, 0.893, -16.319], [6.501, 6.925, -16.32], [7.536, 9.888, -16.315], [5.408, 3.899, -16.294], [4.377, 6.073, -15.469], [2.235, 0.049, -15.359], [7.512, 3.056, -15.354], [1.167, 9.05, -15.34], [6.473, 0.076, -15.331], [3.307, 3.047, -15.371], [0.132, 6.022, -15.344], [5.423, 9.044, -15.335], [2.31, 5.19, -14.478], [3.308, 8.197, -14.438], [0.103, 11.19, -14.42], [4.355, 11.178, -14.42], [1.181, 2.182, -14.393], [7.564, 8.166, -14.377], [6.475, 5.215, -14.376], [5.418, 2.174, -14.348], [0.21, 4.222, -13.492], [7.624, 1.312, -13.467], [3.358, 1.312, -13.445], [5.364, 7.254, -13.431], [2.286, 10.28, -13.415], [6.547, 10.25, -13.446], [1.206, 7.282, -13.307], [4.579, 4.251, -12.497], [1.632, 5.35, -12.122], [2.5, 8.545, -12.026], [6.579, 8.361, -11.923], [1.854, 1.703, -11.873], [6.228, 1.679, -11.776], [4.718, 11.557, -11.721], [0.428, 11.526, -11.712], [7.392, 5.825, -11.697], [4.226, 4.522, -9.769], [2.007, 3.152, -9.733], [2.267, 8.921, -9.494], [6.241, 2.898, -9.435], [8.25, 4.536, -9.49], [6.444, 9.068, -9.414], [0.137, 10.466, -9.388], [4.302, 10.552, -9.383], [2.114, 1.642, -7.518], [4.27, 5.979, -7.519], [2.149, 7.43, -7.429], [6.357, 7.483, -7.419], [6.381, 1.442, -7.366], [8.472, 6.054, -7.41], [0.08, 0.121, -7.375], [4.191, 0.154, -7.345], [0.0, 10.502, -5.309], [0.0, 4.501, -5.309], [4.248, 10.502, -5.309], [4.248, 4.501, -5.309], [6.372, 8.954, -5.309], [6.372, 2.953, -5.309], [2.124, 8.954, -5.309], [2.124, 2.953, -5.309], [0.0, 0.047, -3.186], [6.372, 7.501, -3.186], [0.0, 6.048, -3.186], [6.372, 1.5, -3.186], [4.248, 0.047, -3.186], [2.124, 7.501, -3.186], [4.248, 6.048, -3.186], [2.124, 1.5, -3.186], [0.0, 10.502, -1.062], [0.0, 4.501, -1.062], [4.248, 10.502, -1.062], [4.248, 4.501, -1.062], [6.372, 8.954, -1.062], [6.372, 2.953, -1.062], [2.124, 8.954, -1.062], [2.124, 2.953, -1.062], [0.0, 0.047, 1.062], [6.372, 7.501, 1.062], [0.0, 6.048, 1.062], [6.372, 1.5, 1.062], [4.248, 0.047, 1.062], [2.124, 7.501, 1.062], [4.248, 6.048, 1.062], [2.124, 1.5, 1.062], [0.0, 10.502, 3.186], [0.0, 4.501, 3.186], [4.248, 10.502, 3.186], [4.248, 4.501, 3.186], [6.372, 8.954, 3.186], [6.372, 2.953, 3.186], [2.124, 8.954, 3.186], [2.124, 2.953, 3.186], [0.0, 0.047, 5.309], [6.372, 7.501, 5.309], [0.0, 6.048, 5.309], [6.372, 1.5, 5.309], [4.248, 0.047, 5.309], [2.124, 7.501, 5.309], [4.248, 6.048, 5.309], [2.124, 1.5, 5.309], [2.121, 3.027, 7.373], [6.369, 3.018, 7.385], [8.472, 10.466, 7.404], [4.221, 10.47, 7.41], [6.344, 8.922, 7.453], [2.099, 8.918, 7.456], [4.247, 4.559, 7.479], [8.49, 4.561, 7.483], [8.492, 0.089, 9.449], [4.239, 0.085, 9.464], [2.113, 1.52, 9.436], [6.361, 1.512, 9.457], [8.446, 6.05, 9.683], [2.089, 7.498, 9.615], [4.208, 6.044, 9.681], [6.333, 7.51, 9.615], [1.94, 2.882, 11.587], [0.091, 10.589, 11.569], [4.328, 10.594, 11.595], [6.192, 2.857, 11.625], [2.224, 9.072, 11.643], [6.47, 9.084, 11.647], [4.08, 4.583, 11.89], [8.316, 4.598, 11.9], [1.825, 5.421, 13.704], [6.066, 5.432, 13.705], [1.937, 1.477, 13.756], [3.985, 11.862, 13.855], [6.196, 1.444, 13.829], [8.286, 11.82, 13.844], [2.269, 7.903, 13.919], [6.513, 7.914, 13.922], [3.049, 2.572, 15.449], [5.054, 8.549, 15.405], [0.813, 8.519, 15.41], [7.311, 2.576, 15.472], [6.212, 11.398, 15.632], [8.338, 5.495, 15.646], [4.087, 5.494, 15.649], [1.97, 11.407, 15.71], [0.972, 1.572, 16.375], [5.199, 1.606, 16.373], [3.061, 7.61, 16.411], [7.309, 7.612, 16.409], [8.397, 10.612, 16.454], [4.101, 10.605, 16.464], [6.243, 4.596, 16.462], [1.992, 4.589, 16.461], [7.337, 0.765, 17.393], [3.094, 0.771, 17.422], [5.205, 6.783, 17.409], [0.958, 6.783, 17.411], [6.243, 9.676, 17.422], [4.142, 3.724, 17.449], [8.389, 3.732, 17.458], [1.994, 9.663, 17.438], [5.204, 11.893, 18.361], [6.256, 2.859, 18.366], [2.01, 2.859, 18.364], [3.078, 5.879, 18.373], [7.325, 5.883, 18.374], [8.371, 8.88, 18.391], [0.952, 11.886, 18.393], [4.125, 8.875, 18.394], [3.078, 11.012, 19.402], [7.324, 11.014, 19.398], [4.141, 2.009, 19.403], [8.388, 2.006, 19.394], [5.203, 5.01, 19.409], [0.954, 5.008, 19.41], [6.262, 8.008, 19.405], [2.015, 8.002, 19.411], [5.206, 10.145, 20.417], [0.958, 10.141, 20.416], [6.268, 1.142, 20.418], [2.021, 1.144, 20.424], [7.328, 4.139, 20.419], [3.081, 4.14, 20.42], [8.39, 7.135, 20.426], [4.142, 7.135, 20.425], [7.325, 9.303, 21.396], [3.079, 9.302, 21.398], [8.387, 0.296, 21.393], [4.141, 0.298, 21.393], [0.954, 3.302, 21.396], [5.202, 3.303, 21.397], [2.015, 6.295, 21.403], [6.261, 6.294, 21.401], [2.019, 11.433, 22.4], [6.265, 11.431, 22.399], [3.08, 2.429, 22.4], [7.327, 2.429, 22.397], [4.14, 5.429, 22.409], [8.387, 5.427, 22.407], [5.203, 8.429, 22.402], [0.957, 8.428, 22.399], [4.145, 10.563, 23.43], [8.392, 10.564, 23.419], [5.205, 1.562, 23.429], [0.959, 1.568, 23.424], [6.263, 4.556, 23.433], [2.016, 4.556, 23.436], [7.328, 7.556, 23.423], [3.079, 7.56, 23.436], [6.266, 9.716, 24.407], [2.024, 9.72, 24.402], [7.327, 0.72, 24.399], [3.085, 0.724, 24.403], [8.384, 3.717, 24.416], [4.136, 3.72, 24.417], [0.954, 6.714, 24.411], [5.198, 6.721, 24.412], [0.965, 11.853, 25.387], [5.207, 11.842, 25.399], [2.016, 2.844, 25.401], [6.26, 2.843, 25.398], [3.075, 5.85, 25.413], [7.326, 5.851, 25.412], [4.142, 8.85, 25.407], [8.401, 8.842, 25.367]]}}, {"contact_face": "(101)", "contact_strains_percent": [0.4, -6.1], "area_angstrom2": 102.0, "formula": "As25In51Mo32P29Si61", "electron_barrier_eV": -0.41, "hole_barrier_eV": 1.16, "interface_energy_J_per_m2": 1.95, "k_mesh": [4, 2, 1], "largest_force_eV_per_angstrom": 0.118, "relaxation_settled": true, "thickest_mixed_layer_angstrom": 0.2, "contact_atoms": 93, "contact_atoms_over_3.6_angstrom_from_the_semiconductors": 58, "structure_from_the_learned_potential": {"lattice_angstrom": [[-8.496, 0.0, 0.0], [-4.248, -12.002, 0.0], [-1.482, -1.875, 39.541]], "species": ["Si", "Si", "Si", "Si", "Si", "Si", "Si", "Si", "Si", "Si", "Si", "Si", "Si", "Si", "Si", "Si", "Mo", "Mo", "Mo", "Mo", "Mo", "Mo", "Mo", "Mo", "Si", "Si", "Si", "Si", "Si", "Si", "P", "P", "In", "P", "In", "P", "P", "In", "In", "In", "As", "In", "In", "As", "As", "In", "As", "P", "P", "P", "In", "P", "In", "In", "In", "As", "As", "As", "As", "In", "In", "In", "In", "In", "P", "In", "P", "In", "P", "In", "P", "As", "As", "As", "As", "In", "In", "In", "In", "In", "P", "In", "P", "In", "P", "In", "P", "As", "As", "As", "As", "In", "In", "In", "In", "In", "P", "In", "P", "In", "P", "In", "P", "In", "In", "In", "As", "In", "As", "As", "As", "In", "P", "In", "P", "P", "In", "P", "In", "As", "In", "In", "As", "In", "In", "As", "As", "In", "P", "As", "In", "P", "P", "Si", "P", "In", "Si", "Si", "Si", "Si", "Si", "Si", "Mo", "Mo", "Mo", "Mo", "Mo", "Mo", "Mo", "Mo", "Si", "Si", "Si", "Si", "Si", "Si", "Si", "Si", "Si", "Si", "Si", "Si", "Si", "Si", "Si", "Si", "Mo", "Mo", "Mo", "Mo", "Mo", "Mo", "Mo", "Mo", "Si", "Si", "Si", "Si", "Si", "Si", "Si", "Si", "Si", "Si", "Si", "Si", "Si", "Si", "Si", "Si", "Mo", "Mo", "Mo", "Mo", "Mo", "Mo", "Mo", "Mo"], "cartesian_positions_angstrom": [[-10.293, -8.514, -16.303], [-8.125, -2.501, -16.279], [-7.065, -11.489, -16.278], [-5.477, -1.023, -16.266], [-2.285, -4.008, -16.258], [-4.433, -9.999, -16.265], [-7.627, -7.035, -16.256], [-4.906, -5.52, -16.215], [-7.031, -4.672, -15.41], [-9.232, -10.648, -15.309], [-1.748, -1.615, -15.285], [-7.618, -0.151, -15.288], [-6.525, -9.117, -15.263], [-4.426, -3.172, -15.243], [-3.885, -7.606, -15.239], [-9.679, -6.155, -15.23], [-8.702, -8.366, -14.43], [-3.886, -0.733, -14.326], [-5.482, -11.273, -14.336], [-6.047, -6.784, -14.304], [-6.542, -2.281, -14.304], [-3.243, -5.288, -14.282], [-9.19, -3.742, -14.288], [-11.362, -9.772, -14.282], [-2.893, -2.834, -13.406], [-6.057, -0.009, -13.392], [-8.668, -1.481, -13.382], [-7.666, -10.396, -13.382], [-10.698, -7.467, -13.374], [-4.984, -8.891, -13.309], [-7.236, -4.793, -13.155], [-2.018, -4.368, -12.153], [-7.978, -7.188, -12.121], [-5.873, -3.56, -12.017], [-4.63, -6.029, -11.94], [-10.938, -10.494, -11.875], [-6.134, -10.09, -11.73], [-3.978, -0.758, -11.657], [-4.444, -11.946, -11.32], [-10.534, -9.053, -9.688], [-4.118, -7.37, -9.664], [-2.233, -3.271, -9.641], [-6.569, -3.013, -9.629], [-8.428, -7.476, -9.565], [-8.719, -1.587, -9.362], [-6.239, -8.88, -9.358], [-4.302, -1.641, -9.319], [-10.617, -10.468, -7.513], [-6.377, -4.481, -7.504], [-2.134, -4.555, -7.438], [-4.265, -5.956, -7.427], [-6.334, -10.498, -7.416], [-8.479, -5.919, -7.395], [-8.482, -11.881, -7.36], [-4.227, -11.927, -7.349], [-8.496, -7.501, -5.309], [-4.248, -7.501, -5.309], [-4.248, -1.5, -5.309], [-8.496, -1.5, -5.309], [-10.62, -9.049, -5.309], [-6.372, -9.049, -5.309], [-6.372, -3.048, -5.309], [-2.124, -3.048, -5.309], [-8.496, -5.954, -3.186], [-10.62, -10.502, -3.186], [-4.248, -5.954, -3.186], [-6.372, -10.502, -3.186], [-8.496, -11.955, -3.186], [-6.372, -4.501, -3.186], [-4.248, -11.955, -3.186], [-2.124, -4.501, -3.186], [-8.496, -7.501, -1.062], [-4.248, -7.501, -1.062], [-4.248, -1.5, -1.062], [-8.496, -1.5, -1.062], [-10.62, -9.049, -1.062], [-6.372, -9.049, -1.062], [-6.372, -3.048, -1.062], [-2.124, -3.048, -1.062], [-8.496, -5.954, 1.062], [-10.62, -10.502, 1.062], [-4.248, -5.954, 1.062], [-6.372, -10.502, 1.062], [-8.496, -11.955, 1.062], [-6.372, -4.501, 1.062], [-4.248, -11.955, 1.062], [-2.124, -4.501, 1.062], [-8.496, -7.501, 3.186], [-4.248, -7.501, 3.186], [-4.248, -1.5, 3.186], [-8.496, -1.5, 3.186], [-10.62, -9.049, 3.186], [-6.372, -9.049, 3.186], [-6.372, -3.048, 3.186], [-2.124, -3.048, 3.186], [-8.496, -5.954, 5.309], [-10.62, -10.502, 5.309], [-4.248, -5.954, 5.309], [-6.372, -10.502, 5.309], [-8.496, -11.955, 5.309], [-6.372, -4.501, 5.309], [-4.248, -11.955, 5.309], [-2.124, -4.501, 5.309], [-6.371, -9.021, 7.391], [-6.409, -3.056, 7.401], [-2.106, -3.059, 7.407], [-4.262, -1.536, 7.41], [-10.618, -9.025, 7.413], [-4.246, -7.487, 7.44], [-8.497, -1.48, 7.474], [-8.495, -7.497, 7.497], [-8.525, -11.879, 9.428], [-6.38, -10.511, 9.488], [-4.29, -5.919, 9.533], [-6.447, -4.556, 9.527], [-2.084, -4.589, 9.526], [-4.219, -11.867, 9.544], [-10.617, -10.41, 9.61], [-8.495, -6.074, 9.715], [-4.306, -1.645, 11.34], [-2.013, -2.843, 11.34], [-6.583, -2.926, 11.443], [-4.343, -7.489, 11.63], [-6.308, -9.253, 11.694], [-10.642, -8.972, 11.757], [-8.483, -1.206, 11.796], [-8.386, -7.638, 11.988], [-3.977, -0.525, 13.582], [-6.155, -11.017, 13.657], [-9.771, -3.81, 13.746], [-5.101, -6.223, 13.806], [-6.422, -3.895, 13.836], [-10.859, -9.278, 14.345], [-8.636, -7.278, 14.391], [-10.5, -5.863, 14.551], [-7.945, -0.79, 14.559], [-6.954, -9.69, 15.222], [-4.662, -3.7, 15.283], [-7.531, -5.28, 15.282], [-2.173, -2.231, 15.312], [-9.649, -11.304, 15.311], [-4.156, -8.241, 15.404], [-9.097, -8.982, 16.188], [-6.435, -7.432, 16.187], [-5.856, -11.914, 16.23], [-6.893, -3.006, 16.25], [-3.706, -5.897, 16.297], [-4.276, -1.456, 16.308], [-9.581, -4.399, 16.336], [-11.692, -10.41, 16.337], [-5.85, -5.082, 17.172], [-7.98, -11.078, 17.167], [-9.012, -2.051, 17.178], [-6.458, -0.626, 17.194], [-5.364, -9.577, 17.189], [-8.601, -6.596, 17.23], [-11.149, -8.033, 17.273], [-3.208, -3.542, 17.293], [-4.822, -7.204, 18.196], [-2.669, -1.19, 18.197], [-7.458, -8.7, 18.205], [-4.296, -11.73, 18.207], [-5.361, -2.72, 18.221], [-7.964, -4.207, 18.226], [-10.123, -10.237, 18.229], [-2.15, -5.69, 18.25], [-1.616, -3.343, 19.246], [-7.474, -1.853, 19.253], [-3.762, -9.345, 19.232], [-4.818, -0.354, 19.23], [-9.587, -7.859, 19.242], [-6.413, -10.846, 19.224], [-6.942, -6.358, 19.227], [-4.286, -4.853, 19.255], [-9.062, -5.491, 20.25], [-6.408, -3.99, 20.249], [-11.2, -11.497, 20.237], [-3.76, -2.486, 20.234], [-8.542, -9.997, 20.241], [-1.114, -0.989, 20.236], [-5.887, -8.489, 20.241], [-3.237, -6.996, 20.243], [-8.0, -7.609, 21.253], [-5.351, -6.109, 21.248], [-5.883, -1.602, 21.244], [-2.699, -4.602, 21.243], [-3.233, -0.099, 21.229], [-8.534, -3.099, 21.244], [-4.833, -10.602, 21.226], [-10.668, -9.11, 21.238], [-2.175, -2.247, 22.238], [-8.032, -0.744, 22.245], [-4.302, -8.241, 22.248], [-9.614, -11.252, 22.215], [-10.142, -6.742, 22.245], [-6.957, -9.74, 22.245], [-7.478, -5.245, 22.25], [-4.832, -3.748, 22.256]]}, "structure_relaxed_in_r2scan": {"lattice_angstrom": [[-8.496, 0.0, 0.0], [-4.248, -12.002, 0.0], [-1.505, -1.87, 39.577]], "species": ["Si", "Si", "Si", "Si", "Si", "Si", "Si", "Si", "Si", "Si", "Si", "Si", "Si", "Si", "Si", "Si", "Mo", "Mo", "Mo", "Mo", "Mo", "Mo", "Mo", "Mo", "Si", "Si", "Si", "Si", "Si", "Si", "P", "P", "In", "P", "In", "P", "P", "In", "In", "In", "As", "In", "In", "As", "As", "In", "As", "P", "P", "P", "In", "P", "In", "In", "In", "As", "As", "As", "As", "In", "In", "In", "In", "In", "P", "In", "P", "In", "P", "In", "P", "As", "As", "As", "As", "In", "In", "In", "In", "In", "P", "In", "P", "In", "P", "In", "P", "As", "As", "As", "As", "In", "In", "In", "In", "In", "P", "In", "P", "In", "P", "In", "P", "In", "In", "In", "As", "In", "As", "As", "As", "In", "P", "In", "P", "P", "In", "P", "In", "As", "In", "In", "As", "In", "In", "As", "As", "In", "P", "As", "In", "P", "P", "Si", "P", "In", "Si", "Si", "Si", "Si", "Si", "Si", "Mo", "Mo", "Mo", "Mo", "Mo", "Mo", "Mo", "Mo", "Si", "Si", "Si", "Si", "Si", "Si", "Si", "Si", "Si", "Si", "Si", "Si", "Si", "Si", "Si", "Si", "Mo", "Mo", "Mo", "Mo", "Mo", "Mo", "Mo", "Mo", "Si", "Si", "Si", "Si", "Si", "Si", "Si", "Si", "Si", "Si", "Si", "Si", "Si", "Si", "Si", "Si", "Mo", "Mo", "Mo", "Mo", "Mo", "Mo", "Mo", "Mo"], "cartesian_positions_angstrom": [[-10.266, -8.558, -16.332], [-8.099, -2.541, -16.291], [-7.056, -11.524, -16.321], [-5.447, -1.064, -16.269], [-2.252, -4.052, -16.268], [-4.404, -10.035, -16.316], [-7.599, -7.075, -16.281], [-4.871, -5.554, -16.21], [-7.006, -4.719, -15.455], [-9.209, -10.688, -15.307], [-1.708, -1.664, -15.306], [-7.58, -0.192, -15.307], [-6.504, -9.16, -15.304], [-4.397, -3.226, -15.243], [-3.892, -7.652, -15.26], [-9.652, -6.195, -15.274], [-8.679, -8.427, -14.453], [-3.836, -0.766, -14.35], [-5.44, -11.329, -14.432], [-6.037, -6.83, -14.304], [-6.485, -2.35, -14.296], [-3.198, -5.355, -14.27], [-9.155, -3.794, -14.288], [-11.336, -9.827, -14.276], [-2.847, -2.856, -13.421], [-6.02, -0.059, -13.395], [-8.618, -1.502, -13.436], [-7.57, -10.436, -13.413], [-10.683, -7.532, -13.439], [-4.99, -9.005, -13.316], [-7.152, -4.742, -13.217], [-2.005, -4.387, -12.146], [-7.998, -7.202, -12.177], [-5.849, -3.566, -11.965], [-4.619, -6.047, -11.972], [-10.918, -10.574, -11.842], [-6.188, -10.11, -11.605], [-3.96, -0.681, -11.667], [-4.489, -11.973, -11.4], [-10.567, -9.053, -9.703], [-4.176, -7.371, -9.678], [-2.242, -3.278, -9.688], [-6.58, -2.971, -9.606], [-8.515, -7.384, -9.611], [-8.744, -1.568, -9.376], [-6.35, -8.831, -9.373], [-4.293, -1.618, -9.335], [-10.638, -10.454, -7.498], [-6.376, -4.476, -7.48], [-2.146, -4.527, -7.427], [-4.258, -5.961, -7.452], [-6.365, -10.464, -7.411], [-8.497, -5.904, -7.408], [-8.5, -11.875, -7.38], [-4.259, -11.917, -7.376], [-8.496, -7.501, -5.309], [-4.248, -7.501, -5.309], [-4.248, -1.5, -5.309], [-8.496, -1.5, -5.309], [-10.62, -9.049, -5.309], [-6.372, -9.049, -5.309], [-6.372, -3.048, -5.309], [-2.124, -3.048, -5.309], [-8.496, -5.954, -3.186], [-10.62, -10.502, -3.186], [-4.248, -5.954, -3.186], [-6.372, -10.502, -3.186], [-8.496, -11.955, -3.186], [-6.372, -4.501, -3.186], [-4.248, -11.955, -3.186], [-2.124, -4.501, -3.186], [-8.496, -7.501, -1.062], [-4.248, -7.501, -1.062], [-4.248, -1.5, -1.062], [-8.496, -1.5, -1.062], [-10.62, -9.049, -1.062], [-6.372, -9.049, -1.062], [-6.372, -3.048, -1.062], [-2.124, -3.048, -1.062], [-8.496, -5.954, 1.062], [-10.62, -10.502, 1.062], [-4.248, -5.954, 1.062], [-6.372, -10.502, 1.062], [-8.496, -11.955, 1.062], [-6.372, -4.501, 1.062], [-4.248, -11.955, 1.062], [-2.124, -4.501, 1.062], [-8.496, -7.501, 3.186], [-4.248, -7.501, 3.186], [-4.248, -1.5, 3.186], [-8.496, -1.5, 3.186], [-10.62, -9.049, 3.186], [-6.372, -9.049, 3.186], [-6.372, -3.048, 3.186], [-2.124, -3.048, 3.186], [-8.496, -5.954, 5.309], [-10.62, -10.502, 5.309], [-4.248, -5.954, 5.309], [-6.372, -10.502, 5.309], [-8.496, -11.955, 5.309], [-6.372, -4.501, 5.309], [-4.248, -11.955, 5.309], [-2.124, -4.501, 5.309], [-6.364, -9.006, 7.399], [-6.403, -3.048, 7.412], [-2.105, -3.056, 7.424], [-4.257, -1.521, 7.413], [-10.606, -9.008, 7.416], [-4.237, -7.469, 7.44], [-8.496, -1.475, 7.459], [-8.487, -7.474, 7.485], [-8.507, -11.866, 9.46], [-6.354, -10.503, 9.469], [-4.28, -5.913, 9.569], [-6.434, -4.538, 9.515], [-2.075, -4.563, 9.53], [-4.185, -11.865, 9.551], [-10.599, -10.391, 9.582], [-8.486, -6.063, 9.736], [-4.288, -1.613, 11.38], [-1.977, -2.79, 11.341], [-6.556, -2.919, 11.455], [-4.322, -7.474, 11.658], [-6.327, -9.192, 11.653], [-10.629, -8.975, 11.766], [-8.434, -1.174, 11.806], [-8.403, -7.593, 11.988], [-3.88, -0.458, 13.62], [-6.134, -10.914, 13.62], [-9.812, -3.762, 13.743], [-5.125, -6.248, 13.841], [-6.406, -3.885, 13.84], [-10.84, -9.286, 14.348], [-8.705, -7.179, 14.43], [-10.596, -5.804, 14.541], [-7.987, -0.865, 14.62], [-6.948, -9.653, 15.223], [-4.655, -3.709, 15.284], [-7.539, -5.296, 15.265], [-2.189, -2.223, 15.294], [-9.672, -11.262, 15.335], [-4.157, -8.262, 15.42], [-9.099, -8.956, 16.173], [-6.397, -7.445, 16.218], [-5.881, -11.913, 16.211], [-6.883, -3.019, 16.277], [-3.711, -5.904, 16.327], [-4.302, -1.451, 16.299], [-9.601, -4.399, 16.342], [-11.704, -10.427, 16.353], [-5.856, -5.095, 17.196], [-7.981, -11.07, 17.167], [-9.017, -2.079, 17.17], [-6.459, -0.643, 17.187], [-5.366, -9.597, 17.187], [-8.588, -6.612, 17.222], [-11.139, -8.043, 17.271], [-3.203, -3.551, 17.309], [-4.816, -7.226, 18.218], [-2.676, -1.207, 18.207], [-7.459, -8.704, 18.206], [-4.302, -11.746, 18.209], [-5.352, -2.737, 18.246], [-7.967, -4.227, 18.241], [-10.121, -10.225, 18.23], [-2.149, -5.716, 18.259], [-1.615, -3.354, 19.264], [-7.476, -1.866, 19.267], [-3.761, -9.369, 19.252], [-4.819, -0.367, 19.233], [-9.588, -7.864, 19.269], [-6.42, -10.863, 19.225], [-6.94, -6.37, 19.252], [-4.281, -4.864, 19.283], [-9.058, -5.507, 20.265], [-6.408, -4.015, 20.265], [-11.205, -11.512, 20.244], [-3.761, -2.506, 20.257], [-8.544, -10.011, 20.249], [-1.114, -1.007, 20.246], [-5.883, -8.506, 20.253], [-3.237, -7.016, 20.259], [-7.994, -7.636, 21.266], [-5.346, -6.137, 21.267], [-5.88, -1.63, 21.249], [-2.69, -4.625, 21.255], [-3.232, -0.124, 21.23], [-8.529, -3.129, 21.258], [-4.83, -10.628, 21.234], [-10.663, -9.138, 21.252], [-2.168, -2.265, 22.254], [-8.026, -0.777, 22.261], [-4.298, -8.28, 22.262], [-9.612, -11.279, 22.217], [-10.141, -6.769, 22.262], [-6.952, -9.771, 22.256], [-7.47, -5.28, 22.278], [-4.826, -3.78, 22.283]]}}], "notes_on_the_results": {"notes": ["in cell 2 the two interfaces together are rich in the semiconductor's anions, as the search could choose among a face's endings and add atoms; a real contact with fewer to draw on could have another barrier", "at electron barriers under 0.10 eV the Fermi level is inside r²SCAN's own conduction band, whose electrons may hold the barrier up", "the search could add or remove atoms at the chemical potentials given, as if from a reservoir, and the interface energy includes what that gained; had the two crystals been their only source, with pure elements left over or the alloy's proportions shifted, the same cells would give 2.15 J/m², or less if those elements reacted in turn"]}, "run_times": ["structure search with the learned potential PET-MAD, 8 runs (101 to 224 atoms): 555 to 1,362 s each on 16 vCPUs (AMD EPYC, Intel Xeon).", "r²SCAN relaxation in our DFT code, 4 runs (101 to 224 atoms): 139 to 577 s each on 16 vCPUs (AMD EPYC, Intel Xeon).", "r²SCAN single point in our DFT code (174 atoms): 745 s on 16 vCPUs (AMD EPYC).", "r²SCAN single point in our DFT code (101 atoms): 335 s on 16 vCPUs (Intel Xeon).", "r²SCAN single point in our DFT code, 2 runs (198 to 224 atoms): 137 to 142 s each on 60 vCPUs (AMD EPYC, Intel Xeon)."]}